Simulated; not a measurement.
{"material": "amorphous SiO₂/largely crystalline HfO₂ with an oxide layer of 75% Al and 25% Ca", "family": "dipole layers between amorphous silica and largely crystalline hafnia", "design": {"dopant": "Ca", "codopant": "Al", "share": 75}, "added_cations_1e14_per_cm2": {"Al": 5.44, "Ca": 1.81}, "method": "Learned potentials made this structure. NEP89 quenched the two films, and PET-MAD relaxed them, and then, with every mass set to 25 u, melted the middle of the stack at 5000 K, held it at 3200 K for 4.5 ps, cooled it to 1400 K in 9 ps and then to 100 K, and relaxed it. r²SCAN at 500 eV (PAW, Γ point, dipole correction) then relaxed it for up to 12 steps, towards 0.12 eV/Å. Atoms tagged 0 stayed where the potentials put them, and those tagged 2 moved as one body. The undoped stacks' and crystalline oxides' values were calculated beforehand in the DFT code, with the same PAW files. A threshold shift is the vacuum step of a blank, which is the same stack with a layer of HfO₂, less this stack's.", "check_against_measurements": "This method missed its check: for six elements, differences between mean shifts were 0.32 V off, where 0.25 was allowed and predicting no change gives 0.44. That supports a large change's direction, and not its size. The other quantities are unchecked. Measured with Al alone, in other stacks: +40 mV for each 10¹⁴/cm² (Suarez-Segovia et al., IEEE Electron Device Letters), and +0.12 V for 0.56 nm of its oxide (Zheng et al., IEEE Transactions on Electron Devices, 2022). No measured shift was compared for Ca.", "limits": "There is no silicon channel, gate metal or fixed charge, and the layer was put at the interface by hand. The potentials have no explicit long-range electrostatics. PET-MAD's energies favour large dipoles more than r²SCAN's do, so it probably exaggerates differences between layers. The slab's free faces can set its gap. The melt's height is fixed by an assumed volume for each oxide, which the added thickness mostly repeats.", "note": "This is one small glass. Its step scatters from glass to glass by 0.6 to 1.2 V, depending on the layer, so only the mean of many is a prediction. A state's shares are as the DFT code divides it among the atoms, and another division would give other shares.", "zero_of_the_shifts": "The blank only adds HfO₂ to HfO₂, which should shift nothing, yet its vacuum step lies 0.26 ± 0.05 V from that of the stack with no layer, for an unknown cause. So the zero of these shifts is unsure by about that much, and those from the blank were mostly more negative than the measured ones. This layer's mean shift is negative from the blank and positive from the stack with no layer, so the calculation doesn't show which way it moves a threshold.", "threshold_shift_of_all_cells_V": {"mean": -0.211, "standard_error": 0.076, "cells": 126, "mean_from_the_stack_with_no_layer": 0.06}, "r2SCAN": {"vacuum_step_hafnia_less_silica_eV": -1.84, "slab_gap_eV": 3.758, "highest_filled_state_shares": {"O": 0.94, "Si": 0.01, "Hf": 0.03, "Ca": 0.0, "Al": 0.02}, "lowest_empty_state_shares": {"O": 0.4, "Si": 0.0, "Hf": 0.6, "Ca": 0.0, "Al": 0.0}, "threshold_shift_V": 1.066, "largest_force_left_eV_per_angstrom": 0.576, "dopants": {"Al": {"effective_coordination_number": 4.18, "oxygen_bond_angstrom": 1.804, "share_of_its_oxygens_on_Si": 0.5, "share_of_its_oxygens_on_Hf": 0.54}, "Ca": {"effective_coordination_number": 5.23, "oxygen_bond_angstrom": 2.4, "share_of_its_oxygens_on_Si": 0.17, "share_of_its_oxygens_on_Hf": 0.92}}, "Si_O_Si_bridges": 41, "oxygens_on_one_Si": 14, "O_O_bonds": 0}, "structure_from_the_learned_potentials": {"cell_angstrom": [10.5, 10.5, 28.0], "elements": "O O O O O O Si O O O O Si O Si O O O O O O Si Si O O O Si O O Si Si O O Si O O O Si Si O O O Si O Si O Si O O O O O Si Si Si O O Si Si O Si O Si O Si O O O Si O O O Si O O O Hf O O O Hf Hf Hf O O O Hf Hf O O O O O O O O O O O Hf O O Hf O Hf O Hf O O Hf Hf O O Hf O O Hf Hf Hf O O O O O Hf Hf Hf O O O O O O Hf O O O Hf Hf O O Hf Hf O O O O O Ca O Al O O O Al O O Al Al Al Ca O O Al", "tags": "1000110101101101010001000110101111010011010010111001100011011011001000101211222212112122121222211111122121122121211221122221211112122112111222121111111111111111111", "positions_angstrom": [[2.117, 7.625, 12.296], [0.661, 9.747, 8.026], [6.392, 0.08, 5.761], [7.056, 6.276, 7.651], [10.043, 2.34, 11.428], [6.587, 4.648, 9.741], [3.548, 4.322, 8.273], [1.292, 9.348, 10.491], [1.014, 5.761, 5.403], [6.952, 9.341, 12.78], [8.395, 7.518, 14.144], [2.032, 4.522, 5.702], [4.374, 6.739, 11.587], [5.708, 8.788, 9.375], [0.21, 8.219, 5.908], [8.532, 2.132, 9.321], [8.786, 9.761, 6.751], [3.792, 5.489, 9.381], [6.623, 9.384, 8.176], [3.448, 2.837, 8.92], [7.683, 5.137, 8.582], [6.31, 10.482, 11.892], [4.848, 4.446, 7.304], [6.923, 8.059, 5.826], [3.56, 4.6, 5.05], [10.473, 5.683, 9.288], [5.17, 3.837, 11.923], [0.083, 6.417, 7.815], [1.499, 10.397, 9.271], [8.781, 2.547, 7.776], [4.146, 8.184, 9.171], [3.734, 7.6, 14.176], [0.926, 7.938, 11.241], [5.069, 0.698, 12.683], [0.452, 0.403, 5.648], [3.05, 5.179, 13.181], [10.4, 6.648, 6.205], [6.131, 1.59, 6.329], [0.507, 4.134, 9.595], [10.157, 7.918, 12.21], [1.228, 3.154, 5.253], [3.354, 6.729, 12.852], [7.602, 1.926, 6.888], [0.953, 1.858, 6.214], [0.837, 6.694, 10.204], [5.069, 4.354, 5.697], [8.876, 5.712, 9.571], [6.164, 7.278, 9.884], [7.776, 3.421, 11.656], [2.431, 1.623, 6.824], [10.278, 2.245, 7.268], [0.845, 2.778, 10.523], [8.495, 2.156, 10.962], [3.51, 1.493, 8.016], [5.62, 2.829, 5.377], [5.017, 1.381, 7.482], [7.933, 5.94, 13.763], [6.579, 4.46, 11.398], [8.871, 6.285, 5.718], [4.567, 6.799, 9.989], [1.016, 1.41, 9.624], [7.275, 6.494, 6.06], [6.983, 5.667, 12.465], [0.453, 0.447, 14.358], [2.263, 4.556, 7.314], [8.531, 4.134, 7.644], [7.582, 0.937, 11.469], [10.399, 9.663, 6.581], [6.222, 5.468, 5.305], [3.064, 0.186, 8.825], [1.956, 0.047, 13.679], [7.186, 9.444, 6.64], [8.982, 9.735, 17.986], [4.08, 10.21, 22.937], [4.056, 4.165, 16.145], [9.465, 7.964, 18.832], [9.316, 2.563, 20.936], [7.576, 7.769, 22.892], [7.582, 10.212, 22.94], [5.827, 3.81, 22.52], [5.796, 2.656, 18.808], [7.578, 1.152, 21.415], [4.018, 9.114, 19.067], [6.037, 9.534, 17.652], [4.077, 2.517, 22.887], [7.54, 0.572, 16.916], [4.082, 6.397, 21.414], [9.329, 0.033, 21.126], [0.941, 4.023, 18.386], [4.076, 4.96, 22.945], [7.659, 9.894, 15.477], [2.322, 2.556, 20.935], [0.582, 4.956, 22.95], [9.324, 7.81, 20.934], [5.831, 0.034, 21.123], [0.848, 7.468, 14.971], [1.219, 4.523, 15.562], [7.144, 5.306, 15.084], [2.373, 2.737, 18.875], [2.784, 8.923, 17.002], [7.09, 4.124, 18.265], [5.831, 9.062, 22.512], [5.825, 2.56, 20.932], [0.562, 5.512, 17.105], [7.577, 4.961, 22.949], [0.304, 0.186, 17.698], [0.746, 10.167, 15.801], [0.572, 2.514, 22.89], [9.326, 3.811, 22.524], [4.24, 10.487, 17.443], [5.83, 5.281, 21.13], [4.059, 3.942, 18.715], [7.579, 6.4, 21.42], [4.096, 6.574, 19.295], [3.927, 10.482, 15.349], [2.332, 9.059, 22.512], [0.583, 6.394, 21.417], [7.605, 5.597, 17.051], [0.32, 2.049, 14.762], [2.338, 7.806, 20.928], [7.571, 2.518, 22.892], [4.086, 7.767, 22.885], [9.33, 5.284, 21.137], [2.423, 7.825, 18.76], [4.078, 1.148, 21.412], [2.501, 3.13, 15.517], [5.644, 6.371, 17.329], [5.634, 1.572, 17.082], [0.738, 1.399, 19.275], [0.587, 7.765, 22.884], [7.424, 1.485, 19.19], [2.33, 5.278, 21.127], [9.33, 9.063, 22.517], [4.06, 1.336, 19.202], [0.77, 9.078, 18.817], [0.58, 10.206, 22.943], [5.676, 7.872, 18.794], [2.372, 8.763, 15.06], [7.582, 7.011, 19.134], [2.327, 0.03, 21.124], [0.578, 1.146, 21.417], [2.328, 3.81, 22.52], [2.498, 6.253, 17.374], [5.831, 7.809, 20.928], [2.364, 1.746, 17.074], [3.504, 2.514, 13.838], [7.713, 2.233, 15.448], [9.242, 3.084, 18.795], [2.134, 3.068, 11.431], [3.457, 3.694, 12.35], [0.556, 6.622, 19.209], [9.461, 1.583, 17.103], [9.327, 6.752, 17.202], [10.176, 7.053, 13.734], [9.462, 5.414, 13.664], [9.296, 4.271, 16.668], [3.704, 0.702, 13.748], [8.202, 9.318, 13.942], [4.091, 5.373, 17.573], [5.879, 3.253, 14.742], [5.691, 9.922, 10.5], [9.696, 10.269, 13.674], [9.371, 2.74, 15.691]]}, "structure_after_r2SCAN": {"cell_angstrom": [10.5, 10.5, 28.0], "elements": "O O O O O O Si O O O O Si O Si O O O O O O Si Si O O O Si O O Si Si O O Si O O O Si Si O O O Si O Si O Si O O O O O Si Si Si O O Si Si O Si O Si O Si O O O Si O O O Si O O O Hf O O O Hf Hf Hf O O O Hf Hf O O O O O O O O O O O Hf O O Hf O Hf O Hf O O Hf Hf O O Hf O O Hf Hf Hf O O O O O Hf Hf Hf O O O O O O Hf O O O Hf Hf O O Hf Hf O O O O O Ca O Al O O O Al O O Al Al Al Ca O O Al", "tags": "1000110101101101010001000110101111010011010010111001100011011011001000101211222212112122121222211111122121122121211221122221211112122112111222121111111111111111111", "positions_angstrom": [[1.523, 7.358, 12.499], [0.661, 9.747, 8.026], [6.392, 0.08, 5.761], [7.056, 6.276, 7.651], [10.006, 2.349, 11.417], [6.556, 4.59, 9.641], [3.548, 4.322, 8.273], [1.422, 9.294, 10.463], [1.014, 5.761, 5.403], [6.886, 9.311, 12.505], [8.414, 7.572, 13.888], [2.032, 4.522, 5.702], [3.857, 7.161, 11.374], [5.612, 8.798, 9.278], [0.21, 8.219, 5.908], [8.547, 2.151, 9.312], [8.786, 9.761, 6.751], [3.728, 5.485, 9.391], [6.623, 9.384, 8.176], [3.448, 2.837, 8.92], [7.683, 5.137, 8.582], [6.219, 10.499, 11.712], [4.848, 4.446, 7.304], [6.923, 8.059, 5.826], [3.56, 4.6, 5.05], [10.44, 5.654, 9.257], [5.159, 3.851, 11.828], [0.083, 6.417, 7.815], [1.512, 10.39, 9.253], [8.781, 2.547, 7.776], [4.097, 8.199, 8.852], [3.504, 7.685, 14.012], [0.736, 7.971, 11.114], [5.046, 0.772, 12.533], [0.452, 0.403, 5.648], [3.104, 5.194, 12.97], [10.4, 6.648, 6.205], [6.131, 1.59, 6.329], [0.462, 4.112, 9.555], [9.855, 8.121, 11.908], [1.228, 3.154, 5.253], [3.094, 6.77, 12.749], [7.602, 1.926, 6.888], [0.953, 1.858, 6.214], [0.803, 6.679, 10.159], [5.069, 4.354, 5.697], [8.852, 5.716, 9.583], [5.974, 7.302, 9.915], [7.745, 3.444, 11.635], [2.431, 1.623, 6.824], [10.278, 2.245, 7.268], [0.794, 2.765, 10.487], [8.459, 2.171, 10.937], [3.51, 1.493, 8.016], [5.62, 2.829, 5.377], [5.017, 1.381, 7.482], [7.948, 6.038, 13.431], [6.555, 4.464, 11.282], [8.871, 6.285, 5.718], [4.359, 6.908, 9.86], [0.975, 1.373, 9.63], [7.275, 6.494, 6.06], [6.929, 5.783, 12.182], [0.384, 0.612, 13.917], [2.263, 4.556, 7.314], [8.531, 4.134, 7.644], [7.482, 0.963, 11.32], [10.399, 9.663, 6.581], [6.222, 5.468, 5.305], [3.064, 0.186, 8.825], [1.919, 0.121, 13.353], [7.186, 9.444, 6.64], [9.046, 9.818, 17.554], [4.1, 10.326, 22.477], [4.018, 4.371, 15.777], [9.465, 8.047, 18.398], [9.336, 2.68, 20.476], [7.596, 7.886, 22.432], [7.602, 10.329, 22.48], [5.847, 3.927, 22.06], [5.861, 2.776, 18.357], [7.599, 1.269, 20.955], [4.03, 9.183, 18.512], [6.096, 9.658, 17.242], [4.097, 2.634, 22.427], [7.608, 0.618, 16.509], [4.102, 6.514, 20.954], [9.349, 0.15, 20.666], [1.444, 4.048, 17.258], [4.096, 5.077, 22.485], [7.796, 9.989, 15.054], [2.342, 2.673, 20.474], [0.602, 5.073, 22.49], [9.344, 7.927, 20.474], [5.851, 0.151, 20.662], [0.662, 7.472, 14.917], [1.157, 4.794, 14.812], [7.186, 5.335, 14.729], [2.501, 2.795, 18.383], [2.316, 9.366, 16.795], [7.172, 4.209, 17.859], [5.852, 9.179, 22.052], [5.845, 2.677, 20.472], [0.6, 5.813, 16.331], [7.597, 5.078, 22.489], [0.419, 0.2, 17.306], [0.526, 10.255, 15.316], [0.592, 2.631, 22.43], [9.346, 3.928, 22.064], [4.228, 10.638, 17.024], [5.851, 5.398, 20.67], [4.156, 4.057, 18.313], [7.599, 6.517, 20.96], [4.074, 6.684, 18.837], [3.888, 10.342, 15.015], [2.353, 9.176, 22.052], [0.603, 6.511, 20.957], [7.635, 5.706, 16.658], [0.335, 2.194, 14.39], [2.358, 7.923, 20.468], [7.592, 2.635, 22.432], [4.106, 7.884, 22.425], [9.35, 5.401, 20.677], [2.363, 7.962, 18.356], [4.099, 1.265, 20.952], [2.378, 3.411, 15.276], [5.668, 6.482, 16.906], [5.635, 1.689, 16.633], [0.769, 1.586, 18.8], [0.607, 7.882, 22.424], [7.467, 1.578, 18.748], [2.35, 5.395, 20.667], [9.35, 9.18, 22.057], [4.108, 1.442, 18.791], [0.688, 9.193, 18.653], [0.6, 10.322, 22.483], [5.706, 7.982, 18.321], [2.188, 8.925, 14.844], [7.59, 7.093, 18.715], [2.347, 0.147, 20.664], [0.598, 1.263, 20.957], [2.348, 3.927, 22.06], [2.543, 6.562, 16.845], [5.852, 7.926, 20.468], [2.551, 1.718, 16.651], [3.467, 2.545, 13.71], [7.746, 2.327, 15.113], [9.328, 3.156, 18.331], [2.102, 3.05, 11.357], [3.45, 3.68, 12.216], [0.575, 6.67, 18.735], [9.563, 1.648, 16.706], [9.287, 6.881, 16.757], [10.238, 7.111, 13.382], [9.471, 5.513, 13.225], [9.394, 4.391, 16.275], [3.645, 0.769, 13.528], [8.271, 9.356, 13.512], [4.074, 5.539, 17.188], [5.854, 3.288, 14.459], [5.495, 9.972, 10.36], [9.651, 10.486, 13.155], [9.393, 2.831, 15.337]]}, "run_times": ["melt and quench of 2 cells with the learned potential PET-MAD, 64 runs (163 atoms): 1,989 to 5,285 s each on 4 vCPUs (AMD EPYC, Intel Xeon).", "r²SCAN relaxation, 127 runs (163 atoms): 100 to 832 s each on 16 vCPUs (AMD EPYC, Intel Xeon).", "HSE06 single point, 4 runs (163 atoms): 403 to 799 s each on 16 vCPUs (AMD EPYC, Intel Xeon)."]}